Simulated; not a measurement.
{"formula": "Sc1.3In0.7Ge2O7", "space_group": "C2/m", "property": "random alloy", "of": {"alloy": "(Sc1-xInx)2Ge2O7", "x": 0.35}, "method": {"name": "r²SCAN on a special quasirandom cell of 110 atoms, at 0 K and without the entropy of mixing; the gap is HSE06's without spin–orbit coupling, self-consistent on one k-point, plus what a dense mesh adds in the end members, and with degenerate band edges averaged", "program": "The DFT code, and icet 4.0 for the arrangement", "known_error": "In our tests on crystals other than halides to which it gave 4 to 6 eV, HSE06 missed 14 measured band gaps by 0.4 eV on average, nearly always too narrow, and 28 edges of absorption by as much, either way."}, "notes": ["In our tests two codes' mixing energies differed by up to 1.3 meV per atom, which here would be 0.03 eV in the interaction parameter.", "The distances are means over each shared site's 6 nearest atoms in the structure that is given, and leave out any bond that the cell has formed since."], "caution": "Some of these results are doubtful; see the notes after them.", "values": {"band_gap_eV": 5.09, "band_gap_with_spin_orbit_eV": 5.09, "gap_type": "direct", "valence_top_at": "Γ", "conduction_bottom_at": "Γ", "bowing_at_this_x_eV": null, "end_members_gaps_in_this_structure_eV": {"Sc2Ge2O7": 6.34, "In2Ge2O7": 3.86}, "mixing_energy_meV_per_atom": 0.4, "interaction_parameter_eV_per_shared_site": 0.011, "formation_energy_eV_per_atom": -2.437, "density_g_per_cm3": 4.74, "volume_Å3_per_atom": 12.63, "volume_above_vegards_law_percent": -0.1, "mean_lengths_of_the_given_structures_bonds_Å": {"Sc–O": 2.13, "In–O": 2.18}}, "structure": {"cell": {"a": 6.609, "b": 8.741, "c": 4.925, "beta": 102.5}, "sites": [[{"Sc": 0.65, "In": 0.35}, "4g", 0, 0.3085, 0], ["Ge", "4i", 0.2351, 0, 0.4056], ["O", "2c", 0, 0, 0.5], ["O", "4i", 0.4105, 0, 0.7289], ["O", "8j", 0.2386, 0.1662, 0.2075]], "relaxed_in": "r²SCAN", "starting_structure": "one between the relaxed Sc2Ge2O7 and In2Ge2O7, both begun in the structure of Sc2Ge2O7, which is a calculated one from the Open Quantum Materials Database"}, "ground_state": {"method": "r²SCAN", "program": "dft", "energy_above_hull_meV_per_atom": 9}, "notes_on_the_results": {"notes": ["The cell didn't keep the structure that is given, since the atoms of one kind of site moved 0.09 Å together, so its values are those of a distorted form.", "The bowing has no value, since the cell left the end members' symmetry. Taken as they stand, the gaps would give 1.76 eV.", "Among measured and predicted phases the hull is of Sc2Ge2O7 (Fd-3m) and In2Ge2O7 (Fd-3m), and lies 9 meV per atom below the end members in this structure, from which the mixing energy is taken.", "The structure is the supercell's average, in Sc2Ge2O7's symmetry, and the atoms lie up to 0.31 Å from its sites. A learned potential took the relaxation's first steps, and DFT finished it.", "The formation energy is relative to tetragonal In, hcp Sc (ferromagnetic in r²SCAN, unlike the real metal; the moments lower that metal by about 40 meV per Sc atom), diamond Ge and O₂ molecules.", "The In₂Ge₂O₇ on the hull lies 4 meV per atom below a measured form, which is in space group C2/m (COD 8100988)."]}, "run_times": {"this_property": ["r²SCAN single point, 2 runs (11 atoms): 6 s (80 k-points, spin-polarised) and 10 s (270 k-points) on 4 vCPUs (AMD EPYC).", "r²SCAN relaxation (11 atoms, 80 k-points, 4 steps): 6 s on 4 vCPUs (AMD EPYC).", "r²SCAN single point with band energies (11 atoms, 80 k-points, bands at 147 k-points): 7 s on 16 vCPUs (AMD EPYC).", "r²SCAN single point with band energies (11 atoms, 80 k-points, bands at 31 k-points): 7 s on 4 vCPUs (AMD EPYC).", "The learned potential PET-MAD, first guess at the structure, which DFT may not use (11 atoms): 13 s on 4 vCPUs (AMD EPYC).", "r²SCAN single point, 5 runs (11 atoms): from 9 s (80 k-points) to 16 s (288 k-points) on 4 vCPUs (AMD EPYC), summing to 58 s.", "r²SCAN relaxation, 3 runs (11 atoms): from 8 s (48 k-points, 2 steps) to 13 s (60 k-points, 7 steps) on 4 vCPUs (AMD EPYC), summing to 30 s.", "r²SCAN relaxation (110 atoms, 2×2×2 k-mesh, 5 steps): 54 s on 16 vCPUs (AMD EPYC).", "r²SCAN single point with band energies, 4 runs (11 atoms): from 6 s (10 k-points, bands at 6 k-points) to 16 s (75 k-points, bands at 114 k-points) on 4 vCPUs (AMD EPYC), summing to 35 s.", "r²SCAN single point with band energies (110 atoms, 1 k-point, bands at 7 k-points): 27 s on 16 vCPUs (AMD EPYC).", "The learned potential PET-MAD, relaxations of the shaken end members, with the choice of their supercell (110 atoms): 2.4 min on 4 vCPUs (AMD EPYC).", "HSE06 single point with band energies, 4 runs (11 atoms, bands at 6 k-points): from 11 s (48 k-points) to 16 s (10 k-points) on 16 vCPUs (AMD EPYC), summing to 55 s.", "icet and the learned potential PET-MAD, search for a special quasirandom structure, and its relaxation to start DFT from (110 atoms): 99 s on 4 vCPUs (AMD EPYC).", "r²SCAN+SOC single point with band energies, 2 runs (11 atoms, 10 k-points, bands at 6 k-points): 12 to 13 s each on 4 vCPUs (AMD EPYC).", "HSE06 single point with unfolded bands (110 atoms, 1 k-point, bands at 6 k-points): 36 min on 16 vCPUs (AMD EPYC).", "Together these used 11 vCPU-hours.", "Its runs, timed or not, include those on its pure end members."]}}